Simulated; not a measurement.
{"formula": "RhSe", "space_group": "Cmcm", "property": "one free layer's structure and bands, and the energy to peel it off the crystal", "method": {"name": "r²SCAN+rVV10", "program": "dft", "known_error": "In our tests its exfoliation energies lay within the wide scatter of measurements for three crystals and 35% under the one measurement for a fourth, and of gapless layers only graphene has been compared, whose work function it put 0.3 eV too low."}, "notes": ["The layer's values leave out spin–orbit coupling.", "The shortest contact between the crystal's layers is Se–Se.", "The layer was relaxed with about 14 Å of vacuum between its images, keeping its symmetry, and wasn't tested for distortions or unstable vibrations. Its cell is converged to about 0.3% by its stress, with any steps made between relaxations in fixed cells.", "The space group and the ground state are the bulk crystal's, as are the sizes of the errors in the later notes, though their warnings about the method hold for the layer too."], "caution": "Some of these results are doubtful; see the notes after them.", "structure": {"free_layer": {"layer_group_in_its_standard_setting": "p4/nmm", "cell": {"a": 3.873, "b": 3.873, "gamma": 90.0}, "columns": ["element", "x", "y", "height_Å"], "atoms": [["Rh", 0.0, 0.5, 0.0], ["Rh", 0.5, 0.0, 0.0], ["Se", 0.5, 0.5, -1.486], ["Se", 0.0, 0.0, 1.486]], "relaxed_in": "r²SCAN+rVV10"}, "bulk_crystal": {"cell": {"a": 3.906, "b": 11.295, "c": 3.847}, "sites": [["Rh", "4c", 0, 0.246, 0.25], ["Se", "4c", 0, 0.6185, 0.25]], "relaxed_in": "r²SCAN+rVV10", "starting_structure": "a calculated one from the Alexandria database"}}, "values": {"exfoliation_energy_meV_per_Å2": 27.1, "exfoliation_energy_meV_per_atom": 102, "exfoliation_energy_from_a_better_stacking_meV_per_Å2": 33.3, "layer_band_gap_eV": 0.0, "layer_states_at_fermi_level_per_eV_per_atom": 0.89, "layer_work_function_eV": 4.13, "layer_magnetic_order": "none", "layer_thickness_between_outermost_nuclei_Å": 2.97, "layer_strain_when_freed_percent": {"least": -0.8, "greatest": 0.6}, "layer_spacing_in_the_crystal_Å": 5.65, "shortest_contact_between_layers_Å": 3.3}, "ground_state": {"method": "r²SCAN+rVV10", "program": "dft", "energy_above_hull_meV_per_atom": 181, "magnetic_order": "none"}, "notes_on_the_results": {"notes": ["By an estimate from runs of rigid layers, the crystal would gain 6.2 meV/Å² by sliding its layers to another stacking.", "The remaining notes are on the crystal's structure and ground state.", "Another structure of this formula, one from Alexandria in space group R3m, lies 119 meV per atom below the crystal.", "Another structure of this formula, one from the Materials Project in space group P6_3/mmc, lies 56 meV per atom below the crystal."]}, "run_times": {"this_property": ["r²SCAN+rVV10 single point, 16 runs (4 atoms, 2,520 k-points): 19 to 45 s each on 16 vCPUs (Intel Xeon), summing to 7.8 min.", "r²SCAN+rVV10 single point, 5 runs (4 atoms): from 11 s (196 k-points, cell with vacuum) to 1.9 min (2,520 k-points) on 4 vCPUs (Intel Xeon), summing to 4.0 min.", "r²SCAN+rVV10 relaxation in a fixed cell, 4 runs (4 atoms, 210 k-points, cell with vacuum): from 9 s (4 steps) to 26 s (5 steps) on 16 vCPUs (Intel Xeon), summing to 61 s.", "r²SCAN+rVV10 single point with band energies (4 atoms, 196 k-points, bands at 111 k-points, cell with vacuum): 39 s on 4 vCPUs (Intel Xeon).", "Together these used 2.7 vCPU-hours."]}}